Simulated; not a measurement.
{"formula": "Cs2Rb4ZnFeO5", "space_group": "Cm", "property": "magnetic ground state among collinear orders", "method": {"name": "r²SCAN+U (U = 2.5 eV on Fe)", "program": "dft", "known_error": "On oxides and halides with a U in our tests, it told rightly whether a magnet has a net moment or is an antiferromagnet in 158 of 184, missed measured ordered moments by 0.3 μB on average, and gave an order to 10 of 11 that really have none. Its competing phases and elements may have used any of our builds. Put on one zero, their energies agreed within 0.13 meV per atom in nine of ten, but about one magnetic run in fifty ended in another state."}, "notes": ["The moments are spins alone, and a site's is that within a sphere whose radius is about 0.4 of its atom's shortest bond.", "A label such as O1 counts that element's sites, in the structure's order.", "In our tests on oxides, the gap in r²SCAN with a U missed measured ones by 0.5 eV on average, and was about as often too wide as too narrow."], "caution": "Some of these results are doubtful; see the notes after them.", "values": {"magnetic_order": "antiferromagnetic", "kind_of_order_is_decided_in_this_method": true, "net_moment_μB_per_formula_unit": 0.0, "site_moments_μB": {"Fe": [3.23, -3.23], "O1": [0.1, -0.1], "O3": [0.12, -0.12]}, "list_of_orders": [{"order": "the ground state's order (spins opposed in half of the Fe–Fe pairs at 6.97 Å and all at 7.03 Å)", "energy_meV_per_magnetic_atom": -0.9}, {"order": "spins opposed in half of the Fe–Fe pairs at 6.97 Å and none at 7.03 Å", "energy_meV_per_magnetic_atom": -0.5}, {"order": "spins opposed in none of the Fe–Fe pairs at 6.97 Å and all at 7.03 Å", "energy_meV_per_magnetic_atom": -0.3}, {"order": "spins opposed in all of the Fe–Fe pairs at 6.97 Å and all at 7.03 Å", "energy_meV_per_magnetic_atom": -0.3}, {"order": "parallel spins", "energy_meV_per_magnetic_atom": 0}]}, "structure": {"cell": {"a": 7.142, "b": 11.977, "c": 7.031, "beta": 91.63}, "sites": [["Cs", "2a", 0, 0, 0], ["Cs", "2a", 0.3244, 0, 0.6055], ["Rb", "4b", 0.1532, 0.2643, 0.3022], ["Rb", "4b", 0.1616, 0.281, 0.8051], ["Zn", "2a", 0.4598, 0, 0.1139], ["Fe", "2a", 0.8576, 0, 0.493], ["O", "2a", 0.6631, 0, 0.3016], ["O", "4b", 0.3644, 0.1382, 0.0343], ["O", "4b", 0.4568, 0.3639, 0.5777]], "relaxed_in": "r²SCAN+U (U = 2.5 eV on Fe)", "starting_structure": "a calculated one from the Open Quantum Materials Database"}, "ground_state": {"method": "r²SCAN+U", "program": "dft", "energy_above_hull_meV_per_atom": 0}, "notes_on_the_results": {"notes": ["By their coarse meshes of k-points, the list's energies can be several meV off.", "The lowest orders that were compared lie within 1 meV per magnetic atom of each other, so in this method the crystal would order only below about 10 K, if at all, unless other pairs of spins couple more strongly.", "Spins are opposed in half of the Fe–Fe pairs at 6.97 Å and in all at 7.03 Å. The spins form alternating (1 1 −1) layers, 4.7 Å apart. With its spins parallel, the net moment is 4.00 μB per formula unit, which counts the spin outside the spheres too.", "This is the lowest state found from seven collinear starts. The list's distances and energies, per Fe, are from rougher runs with fewer k-points, on the structure relaxed from parallel spins. With the full k-points, and relaxed only where that promised a gain, this state lies 0.9 meV per Fe below parallel spins. Relaxing this order promised next to no gain, so its structure is the one to which the parallel start relaxed. The list leaves out further states, from 0.0 up.", "The electrons with a U may settle in several states, and this is the lowest that a search found in this cell."]}}